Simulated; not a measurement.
{"formula": "Fr2MnI5", "space_group": "I4mm", "property": "effective masses", "method": {"name": "r²SCAN+U+rVV10 without spin–orbit coupling or phonons, as the bare bands' conductivity masses, averaged over each edge's carriers at 300 K", "program": "The DFT code and BoltzTraP2 26.3.1", "known_error": "We have no test on magnets, whose masses depend strongly on the functional and the U."}, "notes": ["A carrier's mass is the harmonic mean over directions.", "The distance to the next band is the least at one k-point, among the states within 0.1 eV of the edge.", "A density-of-states mass is that of one band with both spins which would hold as many carriers.", "The moments are held in their order, which a real crystal may have lost at 300 K. Another order, even of nearly the same energy, can halve or double a heavy mass.", "These masses can depend strongly on the U, and with the same U two codes differed by a quarter in one of our tests. Real carriers in such a crystal may hop as small polarons, which are left out.", "Coordinates of k are in the reciprocal axes of the conventional cell.", "The remaining notes are on the crystal's structure and ground state.", "Nearly all the compounds of Fr from which the hull is built are copies of like elements' compounds, so a missing competing phase is likelier than usual.", "The ground state's two gaps alone don't show whether spin–orbit coupling has inverted the bands.", "In our tests on five chlorides and bromides, the gap in r²SCAN with a U was up to 1.5 eV too narrow.", "With spin–orbit coupling a gap in r²SCAN+U+rVV10 is usually too narrow, unless the bands are inverted, so it needn't be nearer the real one than the gap without.", "r²SCAN+U+rVV10 can choose the wrong magnetic order, or give one to a crystal that really has none."], "caution": "Some of these results are doubtful; see the notes after them.", "values": {"electron_mass_mₑ": 1.8, "electron_masses_by_direction_mₑ": {"in the ab plane": 1.3, "along c": 16}, "electron_density_of_states_mass_mₑ": 2.0, "effective_density_of_conduction_states_at_300_K_per_cm3": 7.3e+19, "conduction_bottom_at": "zone-boundary point k = (0.5, 0.5, 0.5)", "distance_to_the_next_conduction_band_of_its_spin_eV": 3.64, "distance_to_the_conduction_bottom_of_the_other_spin_eV": 2.76, "hole_mass_mₑ": 1.1, "hole_masses_by_direction_mₑ": {"in the ab plane": 1.1, "along c": 0.95}, "hole_density_of_states_mass_mₑ": 3.5, "effective_density_of_valence_states_at_300_K_per_cm3": 1.6e+20, "valence_top_at": "zone-boundary point k = (0.5, 0, 0.5)", "distance_to_the_next_valence_band_of_its_spin_eV": 0.0, "distance_to_the_valence_top_of_the_other_spin_eV": 0.13}, "structure": {"cell": {"a": 8.34, "c": 10.935}, "sites": [["Fr", "4b", 0, 0.5, 0], ["Mn", "2a", 0, 0, 0.2069], ["I", "2a", 0, 0, 0.9564], ["I", "8c", 0.229, 0.229, 0.252]], "relaxed_in": "r²SCAN+U+rVV10 (U = 1.7 eV on Mn)", "starting_structure": "a guess, made by putting other elements into another crystal's structure, with its cell estimated from like compounds, by learned potentials and a fit to DFT's volumes"}, "ground_state": {"method": "r²SCAN+U+rVV10", "program": "dft", "energy_above_hull_meV_per_atom": 72, "magnetic_order": "ferromagnetic"}, "notes_on_the_results": {"notes": ["Spin–orbit coupling, which is left out, takes much of r²SCAN+U+rVV10's gap, so the real masses may be far from these, and even several times lighter.", "The gap of these bands, 0.33 eV, is well under HSE06's, 0.67, so their edges may be other states than the real ones, or have other shapes.", "The real crystal may be a metal, without these band edges."]}, "run_times": {"this_property": ["r²SCAN+U+rVV10 single point with band energies, 7 runs (8 atoms, 256 k-points, spin-polarised): from 95 s (bands at 18 k-points) to 5.1 min (bands at 320 k-points) on 16 vCPUs (Intel Xeon), summing to 22 min.", "BoltzTraP2, band interpolation and Boltzmann transport (8 atoms, 8 bands, 614 irreducible k-points): 16 s on 4 vCPUs (AMD EPYC).", "Together these used 5.8 vCPU-hours."]}}